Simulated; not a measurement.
{"series": "Guests in WC, on the W site", "what_changes": "the guest", "about": "These values are gathered from the members' own records, and the series may have further members that aren't given here. A pair of members is compared in the methods that have both. The methods disagree on it if two put it in opposite orders, each by more than any stated margin, and it's otherwise too close to tell if one is within that margin. Signs are counted likewise. A percentage is null where the mean size is within the margin. Agreement between methods doesn't show that they're right.", "quantities": [{"quantity": "the solution energy from the guest's element, with the replaced atom going to its own pure element, in eV", "methods_and_checks": ["Calculated in the DFT code at 0 K, at r²SCAN's structures, which began from a learned potential's search. The other methods are single points. These solution energies haven't been checked against measurements."], "members": [{"member": "Li", "r²SCAN": 4.27, "PBEsol": 4.43, "RPBE": 4.04, "optB86b-vdW": 4.24}, {"member": "Be", "note": "Its own record lists a doubt.", "r²SCAN": 4.7, "PBEsol": 4.69, "RPBE": 4.36, "optB86b-vdW": 4.57}, {"member": "Na", "note": "Its own record lists a doubt.", "r²SCAN": 6.42, "PBEsol": 6.7, "RPBE": 6.4, "optB86b-vdW": 6.39}, {"member": "Mg", "note": "Its own record lists a doubt.", "r²SCAN": 4.07, "PBEsol": 4.22, "RPBE": 3.94, "optB86b-vdW": 4.0}, {"member": "Si", "r²SCAN": 4.47, "PBEsol": 4.16, "RPBE": 4.19, "optB86b-vdW": 4.34}, {"member": "K", "note": "Its own record lists a doubt.", "r²SCAN": 11.17, "PBEsol": 11.03, "RPBE": 11.05, "optB86b-vdW": 10.66}, {"member": "Ca", "note": "Its own record lists a doubt.", "r²SCAN": 5.85, "PBEsol": 5.81, "RPBE": 5.8, "optB86b-vdW": 5.48}, {"member": "Sc", "note": "Its own record lists a doubt.", "r²SCAN": 1.74, "PBEsol": 1.78, "RPBE": 1.76, "optB86b-vdW": 1.58}, {"member": "Ti", "note": "Its own record lists a doubt.", "r²SCAN": 0.11, "PBEsol": 0.16, "RPBE": 0.16, "optB86b-vdW": 0.07}, {"member": "V", "r²SCAN": 0.07, "PBEsol": 0.13, "RPBE": 0.1, "optB86b-vdW": 0.09}, {"member": "Cr", "r²SCAN": 1.04, "PBEsol": 0.74, "RPBE": 0.72, "optB86b-vdW": 0.73}, {"member": "Mn", "r²SCAN": 1.59, "PBEsol": 1.09, "RPBE": 1.1, "optB86b-vdW": 1.09}, {"member": "Fe", "r²SCAN": 2.53, "PBEsol": 1.92, "RPBE": 1.96, "optB86b-vdW": 1.95}, {"member": "Co", "r²SCAN": 3.02, "PBEsol": 2.69, "RPBE": 2.61, "optB86b-vdW": 2.69}, {"member": "Ni", "r²SCAN": 3.52, "PBEsol": 3.46, "RPBE": 3.26, "optB86b-vdW": 3.41}, {"member": "Cu", "r²SCAN": 4.64, "PBEsol": 4.66, "RPBE": 4.42, "optB86b-vdW": 4.6}, {"member": "Zn", "r²SCAN": 4.81, "PBEsol": 4.87, "RPBE": 4.67, "optB86b-vdW": 4.79}, {"member": "Ga", "r²SCAN": 4.83, "PBEsol": 4.79, "RPBE": 4.66, "optB86b-vdW": 4.79}, {"member": "Ge", "r²SCAN": 5.7, "PBEsol": 5.39, "RPBE": 5.35, "optB86b-vdW": 5.47}, {"member": "Y", "note": "Its own record lists a doubt.", "r²SCAN": 4.08, "PBEsol": 3.98, "RPBE": 3.92, "optB86b-vdW": 3.74}, {"member": "Zr", "note": "Its own record lists a doubt.", "r²SCAN": 1.08, "PBEsol": 1.08, "RPBE": 1.03, "optB86b-vdW": 0.94}, {"member": "Mo", "r²SCAN": 0.04, "PBEsol": 0.04, "RPBE": 0.04, "optB86b-vdW": 0.04}, {"member": "Ru", "r²SCAN": 1.16, "PBEsol": 1.18, "RPBE": 1.15, "optB86b-vdW": 1.22}, {"member": "Rh", "r²SCAN": 2.18, "PBEsol": 2.14, "RPBE": 2.11, "optB86b-vdW": 2.18}, {"member": "Pd", "r²SCAN": 3.73, "PBEsol": 3.6, "RPBE": 3.56, "optB86b-vdW": 3.63}, {"member": "Ag", "r²SCAN": 5.84, "PBEsol": 5.68, "RPBE": 5.64, "optB86b-vdW": 5.67}, {"member": "Cd", "r²SCAN": 6.15, "PBEsol": 6.11, "RPBE": 6.08, "optB86b-vdW": 6.06}, {"member": "In", "r²SCAN": 5.9, "PBEsol": 5.95, "RPBE": 5.93, "optB86b-vdW": 5.94}, {"member": "Sn", "r²SCAN": 5.91, "PBEsol": 5.89, "RPBE": 5.81, "optB86b-vdW": 5.91}, {"member": "Sb", "r²SCAN": 6.38, "PBEsol": 6.19, "RPBE": 6.18, "optB86b-vdW": 6.3}, {"member": "La", "note": "Its own record lists a doubt.", "r²SCAN": 7.19, "PBEsol": 6.83, "RPBE": 6.82, "optB86b-vdW": 6.72}, {"member": "Hf", "note": "Its own record lists a doubt.", "r²SCAN": 0.74, "PBEsol": 0.8, "RPBE": 0.81, "optB86b-vdW": 0.68}, {"member": "Ta", "r²SCAN": -0.2, "PBEsol": -0.11, "RPBE": -0.14, "optB86b-vdW": -0.16}, {"member": "Re", "r²SCAN": 0.07, "PBEsol": 0.14, "RPBE": 0.14, "optB86b-vdW": 0.18}, {"member": "Os", "r²SCAN": 1.01, "PBEsol": 1.05, "RPBE": 1.03, "optB86b-vdW": 1.1}, {"member": "Ir", "r²SCAN": 1.9, "PBEsol": 1.9, "RPBE": 1.87, "optB86b-vdW": 1.96}, {"member": "Pt", "r²SCAN": 3.35, "PBEsol": 3.26, "RPBE": 3.22, "optB86b-vdW": 3.32}, {"member": "Au", "r²SCAN": 5.62, "PBEsol": 5.42, "RPBE": 5.39, "optB86b-vdW": 5.47}, {"member": "Bi", "r²SCAN": 8.47, "PBEsol": 8.17, "RPBE": 8.15, "optB86b-vdW": 8.2}], "agreement": {"margin": 0.05, "PBEsol against r²SCAN": {"on_each_member's_sign": {"agree": 38, "disagree": 0, "too_close_to_tell": 1}, "on_each_pair's_order": {"agree": 717, "disagree": 5, "too_close_to_tell": 19}, "mean_difference": -0.0803, "mean_absolute_difference_as_percent_of_the_mean_size": 3.7, "mean_absolute_difference_in_changes_between_members_as_percent_of_their_mean_size": 6.8}, "RPBE against r²SCAN": {"on_each_member's_sign": {"agree": 38, "disagree": 0, "too_close_to_tell": 1}, "on_each_pair's_order": {"agree": 720, "disagree": 3, "too_close_to_tell": 18}, "mean_difference": -0.15, "mean_absolute_difference_as_percent_of_the_mean_size": 4.5, "mean_absolute_difference_in_changes_between_members_as_percent_of_their_mean_size": 6.2}, "optB86b-vdW against r²SCAN": {"on_each_member's_sign": {"agree": 38, "disagree": 0, "too_close_to_tell": 1}, "on_each_pair's_order": {"agree": 717, "disagree": 3, "too_close_to_tell": 21}, "mean_difference": -0.131, "mean_absolute_difference_as_percent_of_the_mean_size": 4.1, "mean_absolute_difference_in_changes_between_members_as_percent_of_their_mean_size": 6.5}}}, {"quantity": "the migration barrier of the guest and a vacancy as a pair, along the easiest direction, in eV", "methods_and_checks": ["Calculated in the DFT code at 0 K, at r²SCAN's structures, which began from a learned potential's search. The other methods are single points. In compounds, activation energies were on average 51% off the measured ones, and 9 of 10 were too high. That misses our mark for the values."], "members": [{"member": "Li", "r²SCAN": 2.86, "PBEsol": 3.07, "RPBE": 2.83, "optB86b-vdW": 2.98}, {"member": "Be", "note": "Its own record lists a doubt.", "r²SCAN": 3.37, "PBEsol": 3.6, "RPBE": 3.33, "optB86b-vdW": 3.41}, {"member": "Na", "note": "Its own record lists a doubt.", "r²SCAN": 3.79, "PBEsol": 3.82, "RPBE": 3.8, "optB86b-vdW": 3.68}, {"member": "Mg", "note": "Its own record lists a doubt.", "r²SCAN": 3.5, "PBEsol": 3.45, "RPBE": 3.37, "optB86b-vdW": 3.37}, {"member": "Si", "note": "A host atom's hop limits the path, and atoms can take wrong sites well under its top. Cycles with two host atoms on wrong sites weren't tried, so the barrier is an upper bound. Its own record lists a doubt.", "r²SCAN": 3.53, "PBEsol": 3.69, "RPBE": 3.5, "optB86b-vdW": 3.55}, {"member": "K", "note": "Its own record lists a doubt.", "r²SCAN": 5.39, "PBEsol": 5.61, "RPBE": 5.04, "optB86b-vdW": 5.22}, {"member": "Ca", "note": "Its own record lists a doubt.", "r²SCAN": 4.33, "PBEsol": 4.55, "RPBE": 4.31, "optB86b-vdW": 4.35}, {"member": "Sc", "note": "Its own record lists a doubt.", "r²SCAN": 3.86, "PBEsol": 3.96, "RPBE": 3.74, "optB86b-vdW": 3.86}, {"member": "Ti", "note": "Its own record lists a doubt.", "r²SCAN": 3.92, "PBEsol": 3.88, "RPBE": 3.78, "optB86b-vdW": 3.8}, {"member": "V", "r²SCAN": 3.69, "PBEsol": 3.8, "RPBE": 3.58, "optB86b-vdW": 3.7}, {"member": "Cr", "r²SCAN": 3.69, "PBEsol": 3.94, "RPBE": 3.66, "optB86b-vdW": 3.82}, {"member": "Mn", "r²SCAN": 3.59, "PBEsol": 3.97, "RPBE": 3.65, "optB86b-vdW": 3.84}, {"member": "Fe", "r²SCAN": 3.51, "PBEsol": 3.65, "RPBE": 3.43, "optB86b-vdW": 3.55}, {"member": "Co", "r²SCAN": 3.39, "PBEsol": 3.58, "RPBE": 3.33, "optB86b-vdW": 3.47}, {"member": "Ni", "r²SCAN": 3.38, "PBEsol": 3.51, "RPBE": 3.32, "optB86b-vdW": 3.43}, {"member": "Cu", "r²SCAN": 3.24, "PBEsol": 3.4, "RPBE": 3.2, "optB86b-vdW": 3.31}, {"member": "Zn", "r²SCAN": 3.11, "PBEsol": 3.31, "RPBE": 3.08, "optB86b-vdW": 3.22}, {"member": "Ga", "r²SCAN": 3.21, "PBEsol": 3.4, "RPBE": 3.17, "optB86b-vdW": 3.31}, {"member": "Ge", "r²SCAN": 3.47, "PBEsol": 3.49, "RPBE": 3.34, "optB86b-vdW": 3.49}, {"member": "Y", "note": "Its own record lists a doubt.", "r²SCAN": 4.27, "PBEsol": 4.49, "RPBE": 4.21, "optB86b-vdW": 4.29}, {"member": "Zr", "note": "Its own record lists a doubt.", "r²SCAN": 3.91, "PBEsol": 3.98, "RPBE": 3.79, "optB86b-vdW": 3.9}, {"member": "Mo", "r²SCAN": 3.99, "PBEsol": 4.05, "RPBE": 3.84, "optB86b-vdW": 3.95}, {"member": "Ru", "r²SCAN": 4.23, "PBEsol": 4.3, "RPBE": 4.01, "optB86b-vdW": 4.17}, {"member": "Rh", "r²SCAN": 3.96, "PBEsol": 4.06, "RPBE": 3.84, "optB86b-vdW": 3.96}, {"member": "Pd", "r²SCAN": 3.89, "PBEsol": 4.0, "RPBE": 3.8, "optB86b-vdW": 3.91}, {"member": "Ag", "r²SCAN": 4.06, "PBEsol": 3.96, "RPBE": 3.93, "optB86b-vdW": 3.9}, {"member": "Cd", "r²SCAN": 4.3, "PBEsol": 4.25, "RPBE": 4.2, "optB86b-vdW": 4.17}, {"member": "In", "r²SCAN": 4.13, "PBEsol": 4.28, "RPBE": 4.06, "optB86b-vdW": 4.16}, {"member": "Sn", "r²SCAN": 4.03, "PBEsol": 4.21, "RPBE": 3.99, "optB86b-vdW": 4.1}, {"member": "Sb", "r²SCAN": 4.06, "PBEsol": 4.22, "RPBE": 4.02, "optB86b-vdW": 4.12}, {"member": "La", "note": "Its own record lists a doubt.", "r²SCAN": 4.61, "PBEsol": 4.67, "RPBE": 4.46, "optB86b-vdW": 4.52}, {"member": "Hf", "note": "Its own record lists a doubt.", "r²SCAN": 3.91, "PBEsol": 4.02, "RPBE": 3.79, "optB86b-vdW": 3.91}, {"member": "Ta", "r²SCAN": 3.98, "PBEsol": 4.06, "RPBE": 3.85, "optB86b-vdW": 3.96}, {"member": "W (the host's own)", "r²SCAN": 4.02, "PBEsol": 4.06, "RPBE": 3.86, "optB86b-vdW": 3.96}, {"member": "Re", "r²SCAN": 4.19, "PBEsol": 4.22, "RPBE": 4.01, "optB86b-vdW": 4.11}, {"member": "Os", "r²SCAN": 4.34, "PBEsol": 4.36, "RPBE": 4.15, "optB86b-vdW": 4.25}, {"member": "Ir", "r²SCAN": 4.29, "PBEsol": 4.38, "RPBE": 4.03, "optB86b-vdW": 4.2}, {"member": "Pt", "r²SCAN": 4.09, "PBEsol": 4.2, "RPBE": 3.98, "optB86b-vdW": 4.1}, {"member": "Au", "r²SCAN": 4.31, "PBEsol": 4.22, "RPBE": 4.15, "optB86b-vdW": 4.15}, {"member": "Bi", "r²SCAN": 4.62, "PBEsol": 4.76, "RPBE": 4.55, "optB86b-vdW": 4.64}], "agreement": {"margin": 0.05, "PBEsol against r²SCAN": {"on_each_member's_sign": {"agree": 40, "disagree": 0}, "on_each_pair's_order": {"agree": 670, "disagree": 19, "too_close_to_tell": 91}, "mean_difference": 0.11, "mean_absolute_difference_as_percent_of_the_mean_size": 3.2, "mean_absolute_difference_in_changes_between_members_as_percent_of_their_mean_size": 21.4}, "RPBE against r²SCAN": {"on_each_member's_sign": {"agree": 40, "disagree": 0}, "on_each_pair's_order": {"agree": 686, "disagree": 3, "too_close_to_tell": 91}, "mean_difference": -0.101, "mean_absolute_difference_as_percent_of_the_mean_size": 2.7, "mean_absolute_difference_in_changes_between_members_as_percent_of_their_mean_size": 15.6}, "optB86b-vdW against r²SCAN": {"on_each_member's_sign": {"agree": 40, "disagree": 0}, "on_each_pair's_order": {"agree": 676, "disagree": 8, "too_close_to_tell": 96}, "mean_difference": -0.00575, "mean_absolute_difference_as_percent_of_the_mean_size": 1.8, "mean_absolute_difference_in_changes_between_members_as_percent_of_their_mean_size": 19.4}}}, {"quantity": "the activation energy at a fixed concentration of vacancies, in eV", "methods_and_checks": ["Calculated in the DFT code at 0 K, at r²SCAN's structures, which began from a learned potential's search. The other methods are single points. In compounds, activation energies were on average 51% off the measured ones, and 9 of 10 were too high. That misses our mark for the values."], "members": [{"member": "Li", "r²SCAN": 2.32, "PBEsol": 2.55, "RPBE": 2.31, "optB86b-vdW": 2.45}, {"member": "Be", "note": "Its own record lists a doubt.", "r²SCAN": 2.28, "PBEsol": 2.53, "RPBE": 2.28, "optB86b-vdW": 2.42}, {"member": "Na", "note": "Its own record lists a doubt.", "r²SCAN": 2.76, "PBEsol": 2.72, "RPBE": 2.69, "optB86b-vdW": 2.65}, {"member": "Mg", "note": "Its own record lists a doubt.", "r²SCAN": 2.79, "PBEsol": 2.79, "RPBE": 2.71, "optB86b-vdW": 2.71}, {"member": "Si", "note": "A host atom's hop limits the path, and atoms can take wrong sites well under its top. Cycles with two host atoms on wrong sites weren't tried, so the barrier is an upper bound. Its own record lists a doubt.", "r²SCAN": 2.5, "PBEsol": 2.81, "RPBE": 2.52, "optB86b-vdW": 2.67}, {"member": "K", "note": "Its own record lists a doubt.", "r²SCAN": 1.96, "PBEsol": 2.03, "RPBE": 1.82, "optB86b-vdW": 1.97}, {"member": "Ca", "note": "Its own record lists a doubt.", "r²SCAN": 2.87, "PBEsol": 3.01, "RPBE": 2.79, "optB86b-vdW": 2.91}, {"member": "Sc", "note": "Its own record lists a doubt.", "r²SCAN": 3.1, "PBEsol": 3.29, "RPBE": 3.05, "optB86b-vdW": 3.2}, {"member": "Ti", "note": "Its own record lists a doubt.", "r²SCAN": 3.46, "PBEsol": 3.5, "RPBE": 3.37, "optB86b-vdW": 3.42}, {"member": "V", "r²SCAN": 3.51, "PBEsol": 3.67, "RPBE": 3.43, "optB86b-vdW": 3.57}, {"member": "Cr", "r²SCAN": 3.63, "PBEsol": 3.87, "RPBE": 3.61, "optB86b-vdW": 3.76}, {"member": "Mn", "r²SCAN": 3.44, "PBEsol": 3.86, "RPBE": 3.55, "optB86b-vdW": 3.73}, {"member": "Fe", "r²SCAN": 3.28, "PBEsol": 3.62, "RPBE": 3.37, "optB86b-vdW": 3.5}, {"member": "Co", "r²SCAN": 3.06, "PBEsol": 3.26, "RPBE": 3.03, "optB86b-vdW": 3.15}, {"member": "Ni", "r²SCAN": 2.83, "PBEsol": 3.02, "RPBE": 2.8, "optB86b-vdW": 2.91}, {"member": "Cu", "r²SCAN": 2.6, "PBEsol": 2.79, "RPBE": 2.58, "optB86b-vdW": 2.69}, {"member": "Zn", "r²SCAN": 2.49, "PBEsol": 2.72, "RPBE": 2.49, "optB86b-vdW": 2.62}, {"member": "Ga", "r²SCAN": 2.52, "PBEsol": 2.74, "RPBE": 2.53, "optB86b-vdW": 2.65}, {"member": "Ge", "r²SCAN": 2.59, "PBEsol": 2.85, "RPBE": 2.61, "optB86b-vdW": 2.74}, {"member": "Y", "note": "Its own record lists a doubt.", "r²SCAN": 2.79, "PBEsol": 3.0, "RPBE": 2.76, "optB86b-vdW": 2.9}, {"member": "Zr", "note": "Its own record lists a doubt.", "r²SCAN": 3.2, "PBEsol": 3.34, "RPBE": 3.15, "optB86b-vdW": 3.28}, {"member": "Mo", "r²SCAN": 3.93, "PBEsol": 4.0, "RPBE": 3.79, "optB86b-vdW": 3.91}, {"member": "Ru", "r²SCAN": 3.85, "PBEsol": 3.93, "RPBE": 3.65, "optB86b-vdW": 3.79}, {"member": "Rh", "r²SCAN": 3.32, "PBEsol": 3.44, "RPBE": 3.21, "optB86b-vdW": 3.33}, {"member": "Pd", "r²SCAN": 3.0, "PBEsol": 3.15, "RPBE": 2.93, "optB86b-vdW": 3.04}, {"member": "Ag", "r²SCAN": 2.99, "PBEsol": 2.93, "RPBE": 2.88, "optB86b-vdW": 2.86}, {"member": "Cd", "r²SCAN": 3.3, "PBEsol": 3.24, "RPBE": 3.18, "optB86b-vdW": 3.17}, {"member": "In", "r²SCAN": 3.28, "PBEsol": 3.37, "RPBE": 3.16, "optB86b-vdW": 3.27}, {"member": "Sn", "r²SCAN": 3.26, "PBEsol": 3.35, "RPBE": 3.17, "optB86b-vdW": 3.25}, {"member": "Sb", "r²SCAN": 3.43, "PBEsol": 3.48, "RPBE": 3.31, "optB86b-vdW": 3.38}, {"member": "La", "note": "Its own record lists a doubt.", "r²SCAN": 1.96, "PBEsol": 2.11, "RPBE": 1.88, "optB86b-vdW": 1.98}, {"member": "Hf", "note": "Its own record lists a doubt.", "r²SCAN": 3.28, "PBEsol": 3.45, "RPBE": 3.21, "optB86b-vdW": 3.36}, {"member": "Ta", "r²SCAN": 3.68, "PBEsol": 3.8, "RPBE": 3.58, "optB86b-vdW": 3.71}, {"member": "Re", "r²SCAN": 4.07, "PBEsol": 4.09, "RPBE": 3.89, "optB86b-vdW": 3.98}, {"member": "Os", "r²SCAN": 3.98, "PBEsol": 3.98, "RPBE": 3.79, "optB86b-vdW": 3.87}, {"member": "Ir", "r²SCAN": 3.64, "PBEsol": 3.72, "RPBE": 3.4, "optB86b-vdW": 3.54}, {"member": "Pt", "r²SCAN": 3.15, "PBEsol": 3.27, "RPBE": 3.06, "optB86b-vdW": 3.16}, {"member": "Au", "r²SCAN": 3.08, "PBEsol": 3.04, "RPBE": 2.96, "optB86b-vdW": 2.96}, {"member": "Bi", "r²SCAN": 3.25, "PBEsol": 3.29, "RPBE": 3.12, "optB86b-vdW": 3.19}], "agreement": {"margin": 0.05, "PBEsol against r²SCAN": {"on_each_member's_sign": {"agree": 39, "disagree": 0}, "on_each_pair's_order": {"agree": 652, "disagree": 14, "too_close_to_tell": 75}, "mean_difference": 0.133, "mean_absolute_difference_as_percent_of_the_mean_size": 4.6, "mean_absolute_difference_in_changes_between_members_as_percent_of_their_mean_size": 21.1}, "RPBE against r²SCAN": {"on_each_member's_sign": {"agree": 39, "disagree": 0}, "on_each_pair's_order": {"agree": 678, "disagree": 3, "too_close_to_tell": 60}, "mean_difference": -0.0721, "mean_absolute_difference_as_percent_of_the_mean_size": 2.7, "mean_absolute_difference_in_changes_between_members_as_percent_of_their_mean_size": 13.7}, "optB86b-vdW against r²SCAN": {"on_each_member's_sign": {"agree": 39, "disagree": 0}, "on_each_pair's_order": {"agree": 655, "disagree": 7, "too_close_to_tell": 79}, "mean_difference": 0.0313, "mean_absolute_difference_as_percent_of_the_mean_size": 2.9, "mean_absolute_difference_in_changes_between_members_as_percent_of_their_mean_size": 19.7}}}, {"quantity": "the binding energy of the lowest pair of the guest and a vacancy, positive where they attract, in eV", "methods_and_checks": ["Calculated in the DFT code at 0 K, at r²SCAN's structures, which began from a learned potential's search. The other methods are single points. In compounds, activation energies were on average 51% off the measured ones, and 9 of 10 were too high. That misses our mark for the values."], "members": [{"member": "Li", "r²SCAN": 0.54, "PBEsol": 0.51, "RPBE": 0.52, "optB86b-vdW": 0.52}, {"member": "Be", "note": "Its own record lists a doubt.", "r²SCAN": 1.09, "PBEsol": 1.07, "RPBE": 1.05, "optB86b-vdW": 0.99}, {"member": "Na", "note": "Its own record lists a doubt.", "r²SCAN": 1.02, "PBEsol": 1.1, "RPBE": 1.11, "optB86b-vdW": 1.03}, {"member": "Mg", "note": "Its own record lists a doubt.", "r²SCAN": 0.71, "PBEsol": 0.66, "RPBE": 0.65, "optB86b-vdW": 0.66}, {"member": "Si", "note": "A host atom's hop limits the path, and atoms can take wrong sites well under its top. Cycles with two host atoms on wrong sites weren't tried, so the barrier is an upper bound. Its own record lists a doubt.", "r²SCAN": 1.03, "PBEsol": 0.89, "RPBE": 0.97, "optB86b-vdW": 0.89}, {"member": "K", "note": "Its own record lists a doubt.", "r²SCAN": 3.42, "PBEsol": 3.58, "RPBE": 3.22, "optB86b-vdW": 3.25}, {"member": "Ca", "note": "Its own record lists a doubt.", "r²SCAN": 1.45, "PBEsol": 1.54, "RPBE": 1.53, "optB86b-vdW": 1.43}, {"member": "Sc", "note": "Its own record lists a doubt.", "r²SCAN": 0.75, "PBEsol": 0.67, "RPBE": 0.69, "optB86b-vdW": 0.65}, {"member": "Ti", "note": "Its own record lists a doubt.", "r²SCAN": 0.46, "PBEsol": 0.38, "RPBE": 0.41, "optB86b-vdW": 0.38}, {"member": "V", "r²SCAN": 0.19, "PBEsol": 0.13, "RPBE": 0.16, "optB86b-vdW": 0.13}, {"member": "Cr", "r²SCAN": 0.07, "PBEsol": 0.06, "RPBE": 0.06, "optB86b-vdW": 0.06}, {"member": "Mn", "r²SCAN": 0.15, "PBEsol": 0.11, "RPBE": 0.1, "optB86b-vdW": 0.11}, {"member": "Fe", "r²SCAN": 0.22, "PBEsol": 0.03, "RPBE": 0.06, "optB86b-vdW": 0.06}, {"member": "Co", "r²SCAN": 0.33, "PBEsol": 0.31, "RPBE": 0.3, "optB86b-vdW": 0.32}, {"member": "Ni", "r²SCAN": 0.55, "PBEsol": 0.49, "RPBE": 0.51, "optB86b-vdW": 0.52}, {"member": "Cu", "r²SCAN": 0.63, "PBEsol": 0.6, "RPBE": 0.61, "optB86b-vdW": 0.62}, {"member": "Zn", "r²SCAN": 0.62, "PBEsol": 0.59, "RPBE": 0.58, "optB86b-vdW": 0.6}, {"member": "Ga", "r²SCAN": 0.7, "PBEsol": 0.66, "RPBE": 0.64, "optB86b-vdW": 0.66}, {"member": "Ge", "r²SCAN": 0.88, "PBEsol": 0.64, "RPBE": 0.73, "optB86b-vdW": 0.75}, {"member": "Y", "note": "Its own record lists a doubt.", "r²SCAN": 1.48, "PBEsol": 1.49, "RPBE": 1.44, "optB86b-vdW": 1.39}, {"member": "Zr", "note": "Its own record lists a doubt.", "r²SCAN": 0.71, "PBEsol": 0.64, "RPBE": 0.65, "optB86b-vdW": 0.62}, {"member": "Mo", "r²SCAN": 0.06, "PBEsol": 0.04, "RPBE": 0.05, "optB86b-vdW": 0.04}, {"member": "Ru", "r²SCAN": 0.37, "PBEsol": 0.37, "RPBE": 0.36, "optB86b-vdW": 0.38}, {"member": "Rh", "r²SCAN": 0.64, "PBEsol": 0.62, "RPBE": 0.62, "optB86b-vdW": 0.63}, {"member": "Pd", "r²SCAN": 0.89, "PBEsol": 0.85, "RPBE": 0.87, "optB86b-vdW": 0.87}, {"member": "Ag", "r²SCAN": 1.07, "PBEsol": 1.03, "RPBE": 1.05, "optB86b-vdW": 1.03}, {"member": "Cd", "r²SCAN": 1.0, "PBEsol": 1.01, "RPBE": 1.02, "optB86b-vdW": 1.0}, {"member": "In", "r²SCAN": 0.85, "PBEsol": 0.91, "RPBE": 0.9, "optB86b-vdW": 0.89}, {"member": "Sn", "r²SCAN": 0.77, "PBEsol": 0.86, "RPBE": 0.82, "optB86b-vdW": 0.85}, {"member": "Sb", "r²SCAN": 0.64, "PBEsol": 0.74, "RPBE": 0.71, "optB86b-vdW": 0.75}, {"member": "La", "note": "Its own record lists a doubt.", "r²SCAN": 2.64, "PBEsol": 2.56, "RPBE": 2.58, "optB86b-vdW": 2.54}, {"member": "Hf", "note": "Its own record lists a doubt.", "r²SCAN": 0.63, "PBEsol": 0.56, "RPBE": 0.58, "optB86b-vdW": 0.55}, {"member": "Ta", "r²SCAN": 0.3, "PBEsol": 0.26, "RPBE": 0.27, "optB86b-vdW": 0.25}, {"member": "Re", "r²SCAN": 0.12, "PBEsol": 0.13, "RPBE": 0.12, "optB86b-vdW": 0.14}, {"member": "Os", "r²SCAN": 0.37, "PBEsol": 0.38, "RPBE": 0.36, "optB86b-vdW": 0.39}, {"member": "Ir", "r²SCAN": 0.66, "PBEsol": 0.65, "RPBE": 0.63, "optB86b-vdW": 0.66}, {"member": "Pt", "r²SCAN": 0.94, "PBEsol": 0.92, "RPBE": 0.92, "optB86b-vdW": 0.94}, {"member": "Au", "r²SCAN": 1.23, "PBEsol": 1.18, "RPBE": 1.19, "optB86b-vdW": 1.19}, {"member": "Bi", "r²SCAN": 1.37, "PBEsol": 1.46, "RPBE": 1.43, "optB86b-vdW": 1.46}], "agreement": {"margin": 0.05, "PBEsol against r²SCAN": {"on_each_member's_sign": {"agree": 37, "disagree": 0, "too_close_to_tell": 2}, "on_each_pair's_order": {"agree": 655, "disagree": 8, "too_close_to_tell": 78}, "mean_difference": -0.0223, "mean_absolute_difference_as_percent_of_the_mean_size": 7.3, "mean_absolute_difference_in_changes_between_members_as_percent_of_their_mean_size": 12.9}, "RPBE against r²SCAN": {"on_each_member's_sign": {"agree": 38, "disagree": 0, "too_close_to_tell": 1}, "on_each_pair's_order": {"agree": 666, "disagree": 6, "too_close_to_tell": 69}, "mean_difference": -0.0277, "mean_absolute_difference_as_percent_of_the_mean_size": 6.1, "mean_absolute_difference_in_changes_between_members_as_percent_of_their_mean_size": 9.7}, "optB86b-vdW against r²SCAN": {"on_each_member's_sign": {"agree": 38, "disagree": 0, "too_close_to_tell": 1}, "on_each_pair's_order": {"agree": 655, "disagree": 7, "too_close_to_tell": 79}, "mean_difference": -0.0346, "mean_absolute_difference_as_percent_of_the_mean_size": 6.7, "mean_absolute_difference_in_changes_between_members_as_percent_of_their_mean_size": 11.2}}}]}